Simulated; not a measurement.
{"formula": "Sc6CoSb2", "space_group": "P-62m", "property": "Mössbauer parameters", "of": {"nucleus": "121Sb"}, "method": {"name": "r²SCAN", "program": "dft", "known_error": "In our tests its isomer shifts missed 16 measured ones by 0.5 mm/s on average, and its quadrupole couplings missed 83 measured ones of various elements, three of them Sb's, by 10% in the median."}, "notes": ["The parameters are for atoms at rest. Velocities are for the γ ray of 37.13 keV. The coupling is eQVzz, for the ground level's tabulated quadrupole moment Q of −543 mb (Stone, IAEA, INDC(NDS)-0833, 2021).", "The hyperfine field rests on the calculated magnetic order, leaves out its orbital and dipolar parts, and isn't given as a value. At Sb in Pd₂MnSb it was 15% too large (Phys. Rev. C 13, OSTI 7362589).", "The isomer shift is against InSb, from the density at the nucleus by a straight line that is fitted to the measured shifts of 16 sites. In our tests that line put InSb itself at +0.47 mm/s, and not at zero. How well it ranks similar crystals hasn't been tested.", "Spin–orbit coupling is left out, which can move the gradients at and beside Sb. In our tests it moved some heavy elements' by next to nothing, and Bi's in Bi₂Se₃ by over half.", "The gradients are those of the magnetic state, whose order, uneven filling of the orbitals or slight distortion can give a site a gradient or an asymmetry that the structure's symmetry forbids.", "The remaining notes are on the crystal's structure and ground state.", "r²SCAN puts the magnetic metals Cr, Fe and Co too low in energy beside many of their compounds, so one that has been made can seem unstable, most of all where that element is among its competing phases.", "r²SCAN can give a metal moments that are too large, or that the real one lacks, and can choose the wrong order."], "structure": {"cell": {"a": 7.665, "c": 3.878}, "sites": [["Sc", "3f", 0.3935, 0, 0], ["Sc", "3g", 0.765, 0, 0.5], ["Co", "1a", 0, 0, 0], ["Sb", "2d", "1/3", "2/3", 0.5]], "relaxed_in": "r²SCAN", "starting_structure": "a calculated one, made by putting other elements into a structure from the Materials Project or the Crystallography Open Database and relaxing it with the learned potential PET-OMat"}, "values": {"sites": {"Sb": {"isomer_shift_mm_per_s": 1.8, "quadrupole_coupling_mm_per_s": 0.55, "Vzz_1e21_V_per_m2": -1.26, "asymmetry": 0, "Vzz_axis": "along c", "contact_hyperfine_field_T": null}}}, "ground_state": {"method": "r²SCAN", "program": "dft", "energy_above_hull_meV_per_atom": 11, "magnetic_order": "ferromagnetic"}, "notes_on_the_results": {"notes": ["At Sb the calculation gives a contact hyperfine field of −0.2 T, counted as positive along the crystal's net spin moment.", "By Löwdin's projections, Sb's valence shell holds 1.57 s and 4.14 p electrons, of which the p orbital along the axis of Vzz holds 1.37 electrons, and the two across it 1.38 each on average. These counts move charge from anions to cations, so they compare only between sites with like neighbours, and to about 0.03 electron. In our tests an imbalance of under 0.2 electron followed the gradient poorly. In a few test crystals an s electron was worth about −19 mm/s of shift, and a p electron +1."]}, "run_times": {"this_property": ["r²SCAN single point with electric field gradients, 2 runs (9 atoms, spin-polarised): 83 s (1,296 k-points) and 2.1 min (2,541 k-points) on 16 vCPUs (AMD EPYC).", "r²SCAN single point (9 atoms, 637 k-points, spin-polarised): 3.1 min on 4 vCPUs (AMD EPYC).", "Together these used 68 vCPU-minutes."]}}